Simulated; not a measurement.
{"property": "binding energies and charge levels of a defect pair", "host": "cubic BN", "formula": "BN", "space_group": "F-43m", "defect": "C on a site of N next to Si on a site of B", "symbol": "C_N–Si_B", "method": "The defects' values and the gaps are calculated by DFT, and not measured. The main ones are the hybrid HSE06's, with PBE0's and r²SCAN's beside them where those were obtained. The program is the DFT code, a plane-wave PAW code, at 420 eV, with one mean-value k-point in each supercell. In every functional the cell is held at r²SCAN's lattice, and the host's sites and the distances between them are r²SCAN's. At each charge r²SCAN relaxed many starts in the small cell (sites, bonds made or broken, spins and random moves), and the best of those in the main cell. HSE06 then relaxed the best few at the charges that might be stable, with further starts where a carrier might settle on one atom. PBE0, whose gap is wider, relaxed HSE06's lowest states again. Charged cells have Kumagai and Oba's correction (Phys. Rev. B 89, 195205), by our own code, with the static permittivity. Band edges are the perfect crystal's in the same functional, a hybrid's from a coarse mesh plus r²SCAN's change to a fine one, and they aren't shifted to the measured gap. As a check of the size, r²SCAN's lowest structures were relaxed again in the large cell. There is no spin–orbit coupling, dispersion term or vibrational energy. Each run's spin is collinear and fixed. Open shells with no net spin were tried only on dangling bonds in a covalent crystal, or where some moments had turned over by themselves. Holes on separate anions were mostly tried only with parallel spins, so their net spin is undecided.", "known_error": "Against 60 measured levels of pairs, most of them in Si and none a deep one in an oxide, this method's HSE06 missed by 0.09 eV on average and by at most 0.42, so close levels or spins may be in the wrong order, and 14 of the 60 came out metastable or at or beyond a band's edge. Against 18 measured binding energies HSE06 missed by 0.21 eV on average and by at most 0.74, nearly always binding too strongly. Other functionals' values weren't checked against measurements. Levels in wide-gap oxides and nitrides are probably less sure, since they move with the share of exact exchange. The large cell moved about 95% of r²SCAN's levels and bindings by 0.09 eV or less, though it tends to move a layered host's further. Searching 61 defects again, with three times the random moves, found a lower state in HSE06 for 5 of them, by 0.2 to 0.5 eV, and at 7 of 183 stable charges.", "definitions": "The two parts are nearest neighbours of their kinds of site, and an interstitial lies beside its partner or on an atom beside it. A binding energy is the separate parts' energy less the pair's, so it's positive where they attract. At a fixed charge the parts share it in the cheapest way that their counted states allow, which may leave a hole (h⁺) or an electron (e⁻) to the crystal. At a given Fermi level each has its own stable charge, and electrons come and go at that level. A neutral defect is the lowest of its neutral state and its charged ones with their carriers given to the crystal, at the band's edge or self-trapped. Each charge has the lowest sites, shape and spin that were found for it, so a level may join states on unlike sites. Levels are thermodynamic. Stable charges, structures and unlabelled values are HSE06's. A level at or just beyond an edge is of a localised state, and may lie inside the real gap, above all where HSE06's is too narrow. Another functional's values are for the same charges, from its own valence band, and may lie outside its own gap. They're left out where no such state was obtained in it, or its lowest isn't counted. A state isn't counted if a carrier has over 30% of its weight spread on the far half of the atoms, so shallow, hydrogen-like levels are missing, and such a donor or acceptor shows as charged across the gap. Nor is one in which the host breaks down at an extreme charge, by joining its anions with more holes than the parts bring or by further atoms leaving their sites, though most that have a milder charge's shape do count, as do most pairs with v_O at +2. Such states weren't searched in full. A state's energy is its cell's less the perfect cell's, with its electrons exchanged at the valence band's top and no reservoir for its atoms. Its nearest atoms are in Å from its middle. An atom's moment is the spin in its share of the cell, which can be a neighbour's dangling bond's. A small v is a vacancy.", "notes_with_values_in_HSE06_unless_they_name_another_method": [], "band_gap_eV": {"HSE06": 5.79, "PBE0": 6.56, "r2SCAN": 5.0}, "binding_energies": {"at_fixed_charge": [{"reaction": "C_N(0) + Si_B(+1) → C_N–Si_B(+1)", "binding_eV": {"HSE06": 0.07, "PBE0": 0.05, "r2SCAN": 0.24, "r2SCAN_in_the_large_cell": 0.29}}, {"reaction": "C_N(-1) + Si_B(+1) → C_N–Si_B(0)", "binding_eV": {"HSE06": 1.04, "PBE0": 1.04, "r2SCAN": 1.01, "r2SCAN_in_the_large_cell": 1.02}}], "by_fermi_level_in_HSE06": [{"fermi_level": "the valence band's top", "reaction": "C_N(+1) + Si_B(+1) + e⁻ → C_N–Si_B(+1)", "binding_eV": {"HSE06": -0.24}}, {"fermi_level": "mid-gap", "reaction": "C_N(-1) + Si_B(+1) → C_N–Si_B(0)", "binding_eV": {"HSE06": 1.04}}, {"fermi_level": "the conduction band's bottom", "reaction": "C_N(-1) + Si_B(-1) → C_N–Si_B(0) + 2 e⁻", "binding_eV": {"HSE06": 0.92}}], "between_neutral_defects_in_HSE06": {"binding_eV": {"HSE06": 5.8}, "with_their_carriers_in_the_crystal": []}, "further_apart_in_r2SCAN": {"charge": 0, "about": "Some pairings beyond nearest neighbours, on the nearest pair's kinds of site, each relaxed once at its spin, with no search. A negative energy means that it's bound more strongly.", "pairings": [{"sites_apart_Å": 2.99, "energy_above_the_nearest_pair_eV": {"r2SCAN": 0.25}}]}}, "stable_charges_in_HSE06": [1, 0], "charge_transition_levels": [{"transition": "(+1/0)", "above_valence_band_eV": {"HSE06": 0.03, "PBE0": 0.37, "r2SCAN": -0.19, "r2SCAN_in_the_large_cell": -0.15}, "below_conduction_band_in_HSE06_eV": 5.77}], "parts_alone": {"C_N": {"stable_charges_in_HSE06": [1, 0, -1], "charge_transition_levels": [{"transition": "(+1/0)", "above_valence_band_eV": {"HSE06": 0.31, "PBE0": 0.67, "r2SCAN": -0.09, "r2SCAN_in_the_large_cell": -0.11}, "below_conduction_band_in_HSE06_eV": 5.48}, {"transition": "(0/-1)", "above_valence_band_eV": {"HSE06": 1.0, "PBE0": 1.36, "r2SCAN": 0.59, "r2SCAN_in_the_large_cell": 0.58}, "below_conduction_band_in_HSE06_eV": 4.79}]}, "Si_B": {"stable_charges_in_HSE06": [1, -1], "charge_transition_levels": [{"transition": "(+1/-1)", "above_valence_band_eV": {"HSE06": 5.73, "PBE0": 6.11, "r2SCAN": 5.1, "r2SCAN_in_the_large_cell": 5.09}, "below_conduction_band_in_HSE06_eV": 0.06}], "levels_of_metastable_charges_between": [{"transition": "(+1/0)", "above_valence_band_eV": {"HSE06": 5.76, "PBE0": 6.21, "r2SCAN": 5.07}, "below_conduction_band_in_HSE06_eV": 0.03}, {"transition": "(0/-1)", "above_valence_band_eV": {"HSE06": 5.7, "PBE0": 6.01, "r2SCAN": 5.12}, "below_conduction_band_in_HSE06_eV": 0.09}]}}, "states": [{"method": "HSE06", "charge": 2, "stable_for_fermi_levels_eV": null, "net_spin_μB": 0, "structure": "One Si lies on a 4-fold site of B, with 3 N at 1.69 to 1.70 Å and 1 C at 1.76 Å. One C lies on a 4-fold site of N, with 3 B at 1.56 to 1.58 Å and 1 Si at 1.76 Å. Those two atoms are 1.76 Å apart.", "energy_eV": {"HSE06": -341.881}, "of_which_Kumagai_Oba_correction_eV": 0.938}, {"method": "HSE06", "charge": 1, "stable_for_fermi_levels_eV": [0.0, 0.03], "net_spin_μB": 1, "structure": "One Si lies on a 4-fold site of B, with 3 N at 1.69 Å and 1 C at 1.75 Å. One C lies on a 4-fold site of N, with 3 B at 1.57 Å and 1 Si at 1.75 Å. Those two atoms are 1.75 Å apart. Its largest moments, in μB, are 0.32 on C.", "energy_eV": {"HSE06": -342.486}, "of_which_Kumagai_Oba_correction_eV": 0.309, "nearest_atoms": ["Si -0.51 0.50 0.51", "C 0.51 -0.50 -0.51", "B 1.32 0.56 -1.32", "B 1.32 -1.31 0.57", "B -0.57 -1.31 -1.32", "N -1.49 -0.46 1.49", "N -1.49 1.49 -0.46", "N 0.46 1.49 1.49"]}, {"method": "HSE06", "charge": 0, "stable_for_fermi_levels_eV": [0.03, 5.79], "net_spin_μB": 0, "structure": "One Si lies on a 4-fold site of B, with 1 C at 1.69 Å and 3 N at 1.70 Å. One C lies on a 4-fold site of N, with 3 B at 1.55 Å and 1 Si at 1.69 Å. Those two atoms are 1.69 Å apart.", "energy_eV": {"HSE06": -342.458}, "of_which_Kumagai_Oba_correction_eV": 0, "nearest_atoms": ["Si -0.49 0.49 0.49", "C 0.49 -0.49 -0.49", "B -0.50 -1.34 -1.34", "B 1.34 0.50 -1.34", "B 1.34 -1.34 0.50", "N -1.48 1.48 -0.47", "N 0.47 1.48 1.48", "N -1.48 -0.47 1.48"]}, {"method": "HSE06", "charge": -2, "stable_for_fermi_levels_eV": null, "net_spin_μB": 0, "structure": "One Si lies on a 4-fold site of B, with 3 N at 1.71 to 1.73 Å, 1 C at 1.75 Å and 2 B at 2.09 Å. One C lies on a 4-fold site of N, with 3 B at 1.55 to 1.56 Å and 1 Si at 1.75 Å. Those two atoms are 1.75 Å apart. Of the host's other atoms, these have drawn together: B–B from 2.55 to 1.75 Å. Of the host's other atoms, these have drawn apart: B–N from 1.56 to 2.18 Å and B–N from 1.56 to 2.18 Å.", "energy_eV": {"HSE06": -329.682}, "of_which_Kumagai_Oba_correction_eV": 0.778}], "search": {"charges_tried": [-2, -1, 0, 1, 2, 3, 4], "r2SCAN_relaxations_in_the_small_cell": 301, "r2SCAN_relaxations_in_the_main_cell": 16, "HSE06_relaxations": 9}, "host_crystal": {"lattice": "relaxed in r²SCAN", "primitive_cell_Å": ["1.8048 -1.8048 0.0000", "-1.8048 0.0000 -1.8048", "1.8048 1.8048 0.0000"], "atoms_Å": ["B 0.0000 0.0000 0.0000", "N 0.9024 -0.9024 -0.9024"], "static_permittivity_in_r2SCAN_xx_yy_zz": [6.9, 6.9, 6.9], "supercells": {"small": {"atoms": 96, "nearest_image_Å": 8.8}, "main": {"atoms": 216, "nearest_image_Å": 10.8, "matrix": [[-3, 0, 3], [-3, 0, -3], [-3, -6, -3]], "k_point": [0.23, -0.23, -0.25]}, "large": {"atoms": 512, "nearest_image_Å": 14.4}}}, "run_times": ["search of many r²SCAN relaxations, four at a time, in the small cell, 11 runs (96 atoms): 257 to 689 s each on 16 vCPUs (AMD EPYC, Intel Xeon).", "r²SCAN relaxation, in the main cell, 18 runs: 24 to 177 s each on 8 vCPUs (AMD EPYC, Intel Xeon).", "HSE06 band edges, in the primitive cell (2 atoms): 5 s on 32 vCPUs (AMD EPYC).", "r²SCAN band edges, in the primitive cell, 2 runs (2 atoms): 6 to 28 s each on 32 vCPUs (AMD EPYC).", "HSE06 relaxation, in the main cell, 10 runs: 4 to 14 s each on one H100.", "r²SCAN relaxation, in the large cell, 3 runs: 4 to 8 s each on one H100.", "PBE0 relaxation, in the main cell, 3 runs: 4 to 9 s each on one H100.", "PBE0 band edges, in the primitive cell (2 atoms): 5 s on 32 vCPUs (AMD EPYC)."]}